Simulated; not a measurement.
{"formula": "ScZr2As3", "space_group": "C2/m", "property": "optical response and colour of a metal", "method": {"name": "r²SCAN", "program": "dft", "known_error": "In our tests on 21 metals, its reflectance near 633 nm missed the measured one by 4 percentage points in the median, but by 19 to 28 in copper, TiN and AuAl₂, and in an earlier test by 38 in VN."}, "notes": ["The spectrum is that of independent particles, without local fields or spin–orbit coupling. The free electrons' damping isn't calculated, but taken as 0.1 eV. The transitions between bands are smeared by 0.1 eV, and their lifetimes, which would smooth peaks and dips, are left out.", "A reflectance is a flat surface's at normal incidence, and the colour is that of its mirror reflection in daylight. They and ε are means over polarisations. The film is free-standing and has that mean ε, and the sunlight is AM1.5G. The sphere is far smaller than the wavelength, and a value for a range is a mean over photon energy. The dip is the lowest clear local minimum from 390 to 750 nm, and its place is only rough.", "The lowest plasmon is taken as the first energy at which ε₁ rises through zero with an ε₂ under 2, or under 5 if that zero is sharp. The strongest peak of energy loss can lie far higher. Over 8 eV ε₁ often grazes zero, so the plasmon can be many eV wide, and another zero could have counted. Its energy hasn't been tested against measurement."], "structure": {"cell": {"a": 14.672, "b": 3.852, "c": 9.341, "beta": 107.24}, "sites": [["Sc", "2a", 0, 0, 0], ["Sc", "2d", 0, 0.5, 0.5], ["Zr", "4i", 0.1693, 0, 0.8368], ["Zr", "4i", 0.3313, 0, 0.6643], ["As", "4i", 0.0278, 0, 0.3048], ["As", "4i", 0.3065, 0, 0.3611], ["As", "4i", 0.3619, 0, 0.9724]], "relaxed_in": "r²SCAN", "starting_structure": "a calculated one from the Alexandria database"}, "values": {"unscreened_plasma_energy_of_free_electrons_eV": 2.78, "least_unscreened_plasma_energy_over_polarisations_eV": 2.32, "polarisation_of_plasmon_and_onset": "in the direction in which the crystal conducts best", "lowest_plasmon_eV": 18.3, "interband_onset_eV": null, "reflectance_percent": {"450 nm": 43, "550 nm": 38, "633 nm": 37, "650 nm": 37}, "permittivity_at_633_nm": {"ε1": 6.8, "ε2": 10}, "dip_in_reflectance": {"wavelength_nm": 620, "reflectance_percent": 37}, "interband_ε2": {"0.5 eV": 41, "0.75 eV": 25, "1 eV": 16, "1.25 eV": 14, "1.5 eV": 12, "2 eV": 10, "3 eV": 13, "5 eV": 10}, "colour_CIELAB": {"L*": 68, "a*": 0, "b*": -5, "C*": 5}, "sunlight_absorbed_by_an_opaque_piece_percent": 55, "daylight_through_a_10_nm_film_percent": 36, "width_of_hyperbolic_range_eV": 0.0, "absorption_of_a_small_sphere_in_water_um2_per_um3": {"400 to 700 nm": 13, "700 to 1350 nm": 8.6}, "mean_interband_ε2_from_800_to_2500_nm": 20}, "ground_state": {"method": "r²SCAN", "program": "dft", "energy_above_hull_meV_per_atom": 63, "magnetic_order": "none"}, "notes_on_the_results": {"notes": ["The free electrons' plasma energy is 2.78 eV (3.2 at 36° from a, 2.7 along b and 2.3 at 53° from c). The plasmon is given for light polarised in the direction in which the crystal conducts best. That polarisation's ε₁ first rises through zero at 1.07 eV, but with an ε₂ of 14 that is too damped to count as a plasmon. The lowest zero that is sharp, or has little loss, is the plasmon at 18.30 eV.", "Up to 8 eV, the mean ε₂ of the transitions between bands has a local peak of 14 at 2.6 eV. For light polarised in the direction in which the crystal conducts best, the ε₂ of the transitions between bands is already over 1 at 0.3 eV, the lowest energy that is looked at, so no onset is given. A clear window, in which it stays under 1 just above the plasmon, is looked for only where the plasmon lies under 5 eV.", "At 633 nm, depending on the polarisation, the reflectance runs from 34 to 40%, a contrast of 6 points.", "The absorption of a small sphere of it in water has no strong, clear peak between 0.5 and 5 eV, but rises to 40 μm² per μm³ by 5 eV. The sphere's plasmon needs ε₁ near −3.5 and a small ε₂.", "From 4.93 eV to 6.16 eV, ε₁ is negative for one polarisation and positive for another, and that is the widest of several such stretches. But to count as hyperbolic it has to be larger in size than ε₂ in both, and no such range is 0.05 eV wide. Within that stretch it comes nearest at 5.76 eV, where ε is −2.5 + 7.2i at 28° from a and 2.7 + 9.4i at 46° from c."]}, "run_times": {"this_property": ["r²SCAN single point with independent-particle optics (12 atoms, 288 k-points, 144-point k-mesh for the optics, 183 bands, k·p interpolation between the k-points): 87 s on 16 vCPUs (AMD EPYC)."]}}